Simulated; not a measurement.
{"formula": "VCu", "space_group": "P2_1/m", "property": "magnetic ground state among collinear orders", "method": {"name": "r²SCAN", "program": "dft", "known_error": "On metals of V to Ni other than oxides and halides in our tests, it told rightly whether a magnet has a net moment or is an antiferromagnet in 82 of 96, made strong magnets' net moments 14% too large on average, and gave moments to 13 of 22 that have no magnetic order. Its competing phases and elements may have used any of our builds. Put on one zero, their energies agreed within 0.13 meV per atom in nine of ten, but about one magnetic run in fifty ended in another state."}, "notes": ["The moments are spins alone, and a site's is that within a sphere whose radius is about 0.4 of its atom's shortest bond.", "Plain r²SCAN's moments in the antiferromagnetic metals that we tested were about right where the measured ones are large, but 1 to 2 μB too high where those are about 2 μB or less. Plain r²SCAN also gives moments, small or large, to many metals that have no magnetic order."], "caution": "Some of these results are doubtful; see the notes after them.", "values": {"magnetic_order": "antiferromagnetic", "kind_of_order_is_decided_in_this_method": true, "net_moment_μB_per_formula_unit": 0.0, "site_moments_μB": {"V": [1.36, -1.36]}, "list_of_orders": [{"order": "the ground state's order (spins opposed in all of the V–V pairs at 2.53 Å, none at 2.61 Å and none at 3.83 Å)", "energy_meV_per_magnetic_atom": -123}, {"order": "spins opposed in all of the V–V pairs at 2.53 Å, none at 2.61 Å and all at 3.83 Å", "energy_meV_per_magnetic_atom": -114}, {"order": "spins opposed in all of the V–V pairs at 2.53 Å, all at 2.61 Å and all at 3.83 Å (1.1 μB on V)", "energy_meV_per_magnetic_atom": -71}, {"order": "spins opposed in none of the V–V pairs at 2.53 Å, none at 2.61 Å and all at 3.83 Å (0.2 μB on V)", "energy_meV_per_magnetic_atom": -1.0}, {"order": "no moments", "energy_meV_per_magnetic_atom": 0}]}, "structure": {"cell": {"a": 2.526, "b": 4.283, "c": 4.672, "beta": 90.62}, "sites": [["V", "2e", 0.0131, 0.25, 0.3404], ["Cu", "2e", 0.5019, 0.25, 0.8505]], "relaxed_in": "r²SCAN", "starting_structure": "a calculated one from the Alexandria database"}, "ground_state": {"method": "r²SCAN", "program": "dft", "energy_above_hull_meV_per_atom": 59}, "notes_on_the_results": {"notes": ["By their coarse meshes of k-points, the list's energies can be several meV off.", "Spins are opposed in all of the V–V pairs at 2.53 Å and in none at 2.61 Å. The spins form alternating (100) layers, 2.5 Å apart.", "This is the lowest state found from 21 collinear starts. The list's distances and energies, per V, are from rougher runs with fewer k-points, on one structure close to the final one. With the two compared states relaxed and with the full k-points, this state lies 78 meV per V below the state without moments."]}}